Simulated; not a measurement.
{"formula": "V2Ga5", "space_group": "P4/mbm", "property": "optical response and colour of a metal", "method": {"name": "r²SCAN", "program": "dft", "known_error": "In our tests on 21 metals, its reflectance near 633 nm missed the measured one by 4 percentage points in the median, but by 19 to 28 in copper, TiN and AuAl₂, and in an earlier test by 38 in VN."}, "notes": ["The spectrum is that of independent particles, without local fields or spin–orbit coupling. The free electrons' damping isn't calculated, but taken as 0.1 eV. The transitions between bands are smeared by 0.1 eV, and their lifetimes, which would smooth peaks and dips, are left out.", "A reflectance is a flat surface's at normal incidence, and the colour is that of its mirror reflection in daylight. They and ε are means over polarisations. The film is free-standing and has that mean ε, and the sunlight is AM1.5G. The sphere is far smaller than the wavelength, and a value for a range is a mean over photon energy.", "These are the figures of the magnetic order that is given, and can change much with that order. The plasma energy and colour can be far off if the moments are false.", "The lowest plasmon is taken as the first energy at which ε₁ rises through zero with an ε₂ under 2, or under 5 if that zero is sharp. The strongest peak of energy loss can lie far higher. Over 8 eV ε₁ often grazes zero, so the plasmon can be many eV wide, and another zero could have counted. Its energy hasn't been tested against measurement."], "caution": "The crystal's structure or ground state is in some doubt; see the notes after the results.", "values": {"unscreened_plasma_energy_of_free_electrons_eV": 1.7, "least_unscreened_plasma_energy_over_polarisations_eV": 1.19, "polarisation_of_plasmon_and_onset": "across c", "lowest_plasmon_eV": 15.27, "interband_onset_eV": null, "reflectance_percent": {"450 nm": 52, "550 nm": 56, "633 nm": 58, "650 nm": 59}, "permittivity_at_633_nm": {"ε1": 4.7, "ε2": 29}, "interband_ε2": {"0.5 eV": 24, "0.75 eV": 28, "1 eV": 28, "1.25 eV": 32, "1.5 eV": 45, "2 eV": 28, "3 eV": 20, "5 eV": 14}, "colour_CIELAB": {"L*": 80, "a*": 0, "b*": 4, "C*": 4}, "sunlight_absorbed_by_an_opaque_piece_percent": 43, "daylight_through_a_10_nm_film_percent": 16, "width_of_hyperbolic_range_eV": 0.0, "absorption_of_a_small_sphere_in_water_um2_per_um3": {"400 to 700 nm": 10, "700 to 1350 nm": 2.6}, "mean_interband_ε2_from_800_to_2500_nm": 31}, "structure": {"cell": {"a": 8.952, "c": 2.699}, "sites": [["V", "4g", 0.1797, 0.6797, 0], ["Ga", "2c", 0, 0.5, 0.5], ["Ga", "8j", 0.06, 0.2038, 0.5]], "relaxed_in": "r²SCAN", "starting_structure": "a measured one from the Crystallography Open Database"}, "ground_state": {"method": "r²SCAN", "program": "dft", "energy_above_hull_meV_per_atom": 0, "magnetic_order": "antiferromagnetic"}, "notes_on_the_results": {"notes": ["The free electrons' plasma energy is 1.70 eV (1.9 across c and 1.2 along c). The plasmon is given for light polarised across c, where the crystal conducts best. That polarisation's ε₁ first rises through zero at 0.13 eV, but with an ε₂ of 181 that is too damped to count as a plasmon. The lowest zero that is sharp, or has little loss, is the plasmon at 15.27 eV.", "Up to 8 eV, the mean ε₂ of the transitions between bands has a local peak of 45 at 1.5 eV. For light polarised across c, the ε₂ of the transitions between bands is already over 1 at 0.3 eV, the lowest energy that is looked at, so no onset is given. A clear window, in which it stays under 1 just above the plasmon, is looked for only where the plasmon lies under 5 eV.", "The absorption of a small sphere of it in water has no strong, clear peak between 0.5 and 5 eV, but rises to 38 μm² per μm³ by 5 eV. The sphere's plasmon needs ε₁ near −3.5 and a small ε₂.", "From 3.76 eV to 4.36 eV, ε₁ is negative for one polarisation and positive for another, and that is the widest of several such stretches. But to count as hyperbolic it has to be larger in size than ε₂ in both, and no such range is 0.05 eV wide. Within that stretch it comes nearest at 4.04 eV, where ε is −3.0 + 18i across c and 4.0 + 19i along c.", "The remaining notes are on the crystal's structure and ground state.", "Only some starts reach its moments, and DFT often gives such a metal moments that the real one lacks, so this one's may not be real."]}, "run_times": {"this_property": ["r²SCAN single point with independent-particle optics (28 atoms, 192 k-points, 170 empty bands, spin-polarised): 1.8 h on 16 vCPUs (AMD EPYC)."]}}